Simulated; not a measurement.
{"step": "CH* → C* + H*", "face": "NiAl(100)", "about": "Part of a network of reactions for the thermal atomic layer deposition of NiAl on itself. The slab was cut from the crystal at rev-vdW-DF2's lattice (a = 2.881 Å), and is 8.6 Å thick, with its lowest 57% of atoms held and Al outermost. In rev-vdW-DF2 its surface energy is 26% above that of the lowest face that was tried, (110), at chemical potentials midway between those of the film's equilibria with its two neighbouring solids. In rev-vdW-DF2's tests of this slab with Cl, CO and an adatom, a finer k-mesh than the energies' moved an energy of adsorption by up to 0.02 eV (1.4%), a wider cell (where the site was the same) by 0.007 eV (0.4%), and more held layers by 0.03 eV (1.9%), where the percentages are of those energies' mean size.", "method": "Plane-wave PAW DFT in our DFT code. rev-vdW-DF2 made the structures and vibrations, from starts that learned potentials proposed, and r²SCAN+rVV10, optB88-vdW and RPBE are single points on those structures. optB88-vdW is close kin to rev-vdW-DF2, so their agreement shows little, and RPBE has no dispersion, so it binds large fragments too weakly. A star marks what is adsorbed. Each fragment is alone in its cell on a clean face, where a film that grows is crowded and rough. Energies are electronic, with no zero-point energy unless they say so. The slab is Al48Ni36, with its lowest 48 atoms held, in a cell of 1.00 nm² by 25 Å, with a dipole correction. Its k-mesh is 2×2 shifted for structures and 3×3 shifted for energies, which are extrapolated from a Gaussian smearing of 0.2 eV. Each energy had a search for lower electronic states. rev-vdW-DF2's also tested for a magnet, and the other methods have spin only where it found one. Wavenumbers are with the slab held still, so by the reduced mass the stretch of a bond to one of its atoms is too low, by up to about half where that atom is much the lighter. Reactants and products are each at their lowest found, and apart, from runs that aren't among those timed here. Atoms count as bonded within 1.22 times the sum of their covalent radii plus 0.1 Å, and hollows of different stacking aren't told apart.", "search": "The learned potential PET-MAD began 18 scans and 40 guesses with the bonds half made, and refined the lowest, which it also tried at 24 other places. Another learned potential climbed from 32 copies of the lowest tops. DFT tried 2 of the lowest paths, and a lower one may exist. Moves between sites and conformers are taken to be faster than the step. One calculator jumped between all these structures, which is the likely cause of any warning on its trajectory's energy.", "known_errors": ["Against 15 barriers of small molecules on Ru, Rh, Ir and NiAl, derived from measurements (three are those of functionals that match molecular beams, one of them RPBE), the mean absolute error was 0.41 eV (46% of the mean size) in rev-vdW-DF2, 0.50 (55%) in r²SCAN+rVV10, 0.35 (39%) in optB88-vdW and 0.16 (18%) in RPBE. On average rev-vdW-DF2 put the 7 from the gas 0.56 eV (77%) too low, the 5 splittings on the surface 0.29 eV (31%) too low and the 3 recombinations 0.28 eV (22%) too high. In rev-vdW-DF2, 29 differences between them of over 0.2 eV (0.87 on average) were 58% off, and 86% had the right sign. So rev-vdW-DF2 missed our pass mark (0.2 eV and 25%, with differences under 50% off and 85% right in sign). RPBE met it. Trends between faces are barely tested. No measured case had a halogen, a precursor or a large ligand, or was on Mo or a silicide.", "A random 162 steps were searched again on PET-MAD alone, about three times as hard and from another seed. In rev-vdW-DF2 its top was over 0.1 eV lower (about 14% of a typical barrier) in 24, and that much higher in 11. Only 10 of the lower ones were converged saddles that lead to the products, and those were at most 0.5 eV lower.", "As a test of the program alone, VASP made r²SCAN+rVV10 single points on the same structures for 1099 steps of smaller fragments without spin. Its barriers differed from our DFT code's by a mean 0.004 eV (0.6% of their mean size), and by at most 0.03."], "outcome": "The top is a saddle that was converged on DFT's forces, with a negative curvature along its mode. DFT relaxations from its two sides gave the structures before and after it. Those could stop at 0.05 eV/Å, so either may be a shelf and no true minimum.", "top_above_the_reactants_eV": {"rev-vdW-DF2": 1.45, "r²SCAN+rVV10": 1.47, "optB88-vdW": 1.49, "RPBE": 1.63, "range": "0.18 eV, 12% of their mean size (0.04 eV without RPBE)"}, "reaction_energy_eV": {"rev-vdW-DF2": -0.13, "r²SCAN+rVV10": -0.22, "optB88-vdW": -0.16, "RPBE": 0.04, "range": "0.26 eV, 189% of their mean size (0.09 eV without RPBE)", "signs": "differ, but only by RPBE's"}, "rates": {"about": "By transition-state theory, at kT/h over the highest in free energy of the top and the two sides, with no tunnelling, diffusion or count of equivalent paths. Where two fragments meet, a constant is per site, and is to be multiplied by both coverages. The adsorbate's atoms vibrate harmonically on a rigid slab, with imaginary modes and those under 50 cm⁻¹ raised to that, which understates the entropy of what is loosely bound.", "°C": [200, 300, 400], "forward": {"rev-vdW-DF2_zero_point_change_to_the_top_eV": -0.14, "rev-vdW-DF2_prefactor_over_the_top_at_300_°C_per_s": "9.6e+12", "log10_rate_constant_per_s": {"rev-vdW-DF2": [-1.0, 1.5, 3.3], "r²SCAN+rVV10": [-1.2, 1.3, 3.1], "optB88-vdW": [-1.5, 1.1, 2.9], "RPBE": [-3.0, -0.1, 1.9], "range": [2.0, 1.6, 1.4], "range_without_RPBE": [0.5, 0.4, 0.4]}}, "backward": {"rev-vdW-DF2_zero_point_change_to_the_top_eV": -0.06, "rev-vdW-DF2_prefactor_over_the_top_at_300_°C_per_s": "9.6e+12", "log10_rate_constant_per_s": {"rev-vdW-DF2": [-3.3, -0.4, 1.6], "r²SCAN+rVV10": [-4.5, -1.4, 0.8], "optB88-vdW": [-4.1, -1.1, 1.1], "RPBE": [-3.5, -0.6, 1.5], "range": [1.2, 1.0, 0.8], "range_without_RPBE": [1.2, 1.0, 0.8]}}}, "in_rev-vdW-DF2": {"apart": {"CH*": "C to 4 Al", "C*": "C to 4 Al and 1 Ni", "H*": "H to 1 Al"}, "along_the_path": {"before": {"eV_against_the_top_on_the_structures_mesh": -1.45, "parting_C1–H2_Å": 1.11, "bonded": "C to 4 Al"}, "top": {"eV_against_the_top_on_the_structures_mesh": 0.0, "parting_C1–H2_Å": 1.73, "bonded": "C to 4 Al and 1 Ni; H to 1 Al"}, "after": {"eV_against_the_top_on_the_structures_mesh": -1.0, "parting_C1–H2_Å": 3.01, "bonded": "C to 4 Al and 1 Ni; H to 1 Al"}}, "at_the_top": {"bonds_to_the_slab_Å": {"C1–Al(s)": [2.04, 2.04, 2.07, 2.19], "C1–Ni(s)": [2.14], "H2–Al(s)": [1.69]}, "bader_charge_e": -2.61, "bader_charges_e": {"C1": -2.19, "H2": -0.42}, "work_function_eV": {"clean": 4.22, "with_it": 4.3}, "d_band_centre_of_the_bonded_atoms_when_clean_eV": -1.98, "largest_move_of_a_slab_atom_Å": 0.21, "wavenumbers_cm-1": "1143i 387 443 461 509 1488", "structure_Å": "C1 0.00 0.00 0.56; H2 1.39 0.26 1.55; Ni(s) 0.10 0.02 -1.57; Al(s) -1.95 -0.39 -0.01; Al(s) -0.35 1.92 -0.02; Al(s) 2.08 0.41 0.01; Al(s) 0.41 -1.91 -0.02"}}, "run_times": ["a search for a fragment's poses with the learned potential PET-MAD (86 atoms): 119 s on 16 vCPUs (Intel Xeon).", "a search for a step's saddles with the learned potential PET-MAD (86 atoms): 466 s on 16 vCPUs (AMD EPYC).", "rev-vdW-DF2 search for a saddle and its ends in our DFT code, with the learned potential PET-MAD choosing the steps (86 atoms): 1,067 s on 16 vCPUs (Intel Xeon).", "rev-vdW-DF2 relaxation of a slab in our DFT code (84 atoms): 53 s on 16 vCPUs (Intel Xeon).", "rev-vdW-DF2 single point on a slab in our DFT code, with a search for lower electronic states, 3 runs (84 to 86 atoms): 25 to 516 s each on 16 vCPUs (AMD EPYC, Intel Xeon).", "r²SCAN+rVV10 single point on a slab in our DFT code, with a search for lower electronic states, 2 runs (84 to 86 atoms): 213 to 214 s each on 16 vCPUs (Intel Xeon).", "optB88-vdW single point on a slab in our DFT code, with a search for lower electronic states, 2 runs (84 to 86 atoms): 37 to 78 s each on 16 vCPUs (AMD EPYC, Intel Xeon).", "RPBE single point on a slab in our DFT code, with a search for lower electronic states, 2 runs (84 to 86 atoms): 58 to 73 s each on 16 vCPUs (Intel Xeon).", "searches for saddles and their ends with a learned potential, and not DFT (86 atoms): 12 s on one shared H100.", "rev-vdW-DF2 force constants of an adsorbate by finite differences in our DFT code (86 atoms): 265 s on 16 vCPUs (Intel Xeon)."]}